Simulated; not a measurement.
{"formula": "C8H17N3O5", "space_group": "P2_1", "property": "Bader charges", "method": {"name": "r²SCAN+rVV10, with Bader's analysis of the density", "program": "our DFT code", "known_error": "In our tests on over 100 crystals, our DFT code's and VASP's mean charges of an element differed by 0.01 e in the median, and by about 0.3 e at most, in perchlorates, where our DFT code's match a calculation with all the electrons."}, "notes": ["Sites are numbered by element in the order of the structure's list, and are given only where an element's atoms differ by 0.05 e or more.", "A Bader charge is not an oxidation state: in a salt it's usually smaller, and in an alloy it also counts how the atoms share the space.", "Our own script averages the atoms' charges, and gives any maximum of the density on a bond between two like atoms of a non-metal or metalloid to those atoms.", "The remaining notes are on the crystal's structure and ground state.", "In a crystal of molecules, the gap in r²SCAN+rVV10 was typically 35 to 45% narrower than by G₀W₀ in our tests."], "structure": {"cell": {"a": 10.041, "b": 4.69, "c": 11.891, "beta": 102.26}, "sites": [["C", "2a", 0.1153, 0, 0.1369], ["C", "2a", 0.1963, 0.1177, 0.8124], ["C", "2a", 0.2378, 0.8319, 0.2035], ["C", "2a", 0.261, 0.0106, 0.3977], ["C", "2a", 0.2901, 0.901, 0.7754], ["C", "2a", 0.3334, 0.2131, 0.4914], ["C", "2a", 0.3333, 0.7517, 0.1244], ["C", "2a", 0.3509, 0.9666, 0.6712], ["H", "2a", -0.0041, 0.5429, 0.5797], ["H", "2a", 0.0479, 0.0579, 0.1941], ["H", "2a", 0.0582, 0.8696, 0.0671], ["H", "2a", 0.1066, 0.6984, 0.5254], ["H", "2a", 0.1094, 0.1629, 0.7426], ["H", "2a", 0.1497, 0.1939, 0.1006], ["H", "2a", 0.1568, 0.0316, 0.8842], ["H", "2a", 0.2013, 0.6329, 0.2345], ["H", "2a", 0.2119, 0.2888, 0.6122], ["H", "2a", 0.2331, 0.7044, 0.7513], ["H", "2a", 0.2494, 0.3155, 0.8417], ["H", "2a", 0.3058, 0.4306, 0.4625], ["H", "2a", 0.3662, 0.747, 0.9411], ["H", "2a", 0.4003, 0.0886, 0.2991], ["H", "2a", 0.4435, 0.1929, 0.5025], ["H", "2a", 0.4615, 0.0144, 0.896], ["H", "2a", 0.4671, 0.6769, 0.8491], ["O", "2a", 0.0929, 0.5831, 0.5901], ["O", "2a", 0.157, 0.8768, 0.4084], ["O", "2a", 0.2837, 0.6009, 0.0385], ["O", "2a", 0.4475, 0.8218, 0.6539], ["O", "2a", 0.4549, 0.8407, 0.1475], ["N", "2a", 0.2917, 0.1677, 0.5986], ["N", "2a", 0.3103, 0.9915, 0.3029], ["N", "2a", 0.4046, 0.8319, 0.8727]], "relaxed_in": "r²SCAN+rVV10", "starting_structure": "a measured one from the Crystallography Open Database"}, "values": {"mean_charges_e": {"C": 0.73, "H": 0.26, "O": -1.28, "N": -1.28}, "charges_of_unlike_sites_e": {"C1": -0.03, "C2": -0.02, "C3": 0.37, "C4": 1.52, "C5": 0.31, "C6": 0.37, "C7": 1.73, "C8": 1.56, "H1": 0.63, "H2": 0.02, "H3": 0.04, "H4": 0.63, "H5": 0.05, "H6": 0.04, "H7": 0.04, "H8": 0.06, "H9": 0.51, "H10": 0.11, "H11": 0.03, "H12": 0.08, "H13": 0.52, "H14": 0.52, "H15": 0.1, "H16": 0.49, "H17": 0.52, "N1": -1.33, "N2": -1.33, "N3": -1.18}, "mean_basin_volumes_Å3": {"C": 7.2, "H": 4.8, "O": 17.7, "N": 13.4}}, "ground_state": {"method": "r²SCAN+rVV10", "program": "our DFT code", "energy_above_hull_meV_per_atom": 105, "magnetic_order": "none"}, "run_times": {"this_property": ["Our DFT code, r²SCAN+rVV10 single point with Bader charges (66 atoms, 84 k-points): 48 s on 16 vCPUs (Intel Xeon)."]}}